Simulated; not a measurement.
{"formula": "MnWN2", "space_group": "Pbcm", "property": "refractive index and optical absorption", "method": {"name": "r²SCAN by independent particles, moved to HSE06's gap, without excitons, local fields, phonons or spin–orbit coupling", "program": "dft", "known_error": "We have no test on magnets, and in our tests on 54 other crystals with direct gaps over 1.2 eV, it missed the refractive index measured below the gap by 3% on average."}, "notes": ["In a magnet one shift for all transitions is crude, and those within an ion's own shell, which colour many such crystals, are missing. If p, d or f levels of W form a band edge, spin–orbit coupling mixes them, which can brighten a weak or forbidden transition, though not one that parity forbids, and can shrink the spread between polarisations.", "HSE06 can hold up moments and open a false gap in a compound that is really a metal, as many with one d electron or a mixed valence are.", "The onsets share the error of HSE06's gap. In our tests on 44 magnetic insulators of 3d metals, HSE06 missed the measured gap, mostly an edge of absorption, by 0.7 eV on average, and was usually too wide.", "The remaining notes are on the crystal's structure and ground state.", "r²SCAN can choose the wrong magnetic order, or give one to a crystal that really has none."], "caution": "The crystal's structure or ground state is in some doubt; see the notes after the results.", "values": {"refractive_index_at_long_wavelengths": 3.56, "electronic_permittivity": 12.7, "refractive_index_at_589_nm": 4.54, "refractive_index_at_589_nm_by_polarisation": {"along a": 4.79, "along b": 4.48, "along c": 4.35}, "birefringence_at_long_wavelengths": 0.24, "birefringence_at_589_nm": 0.44, "abbe_number": null, "onset_of_direct_absorption_at_1_per_μm_eV": 1.88, "onset_above_band_gap_eV": 0.78, "onset_of_direct_absorption_at_10_per_μm_eV": 2.1, "direct_absorption_at_589_nm_per_μm": 10, "efficiency_of_an_ideal_solar_cell_0.5_μm_thick_by_direct_absorption_percent": 12.7}, "structure": {"cell": {"a": 2.9, "b": 5.04, "c": 11.113}, "sites": [["Mn", "4c", 0.2087, 0.25, 0], ["W", "4d", 0.2504, 0.2498, 0.25], ["N", "8e", 0.2524, 0.5828, 0.133]], "relaxed_in": "r²SCAN", "starting_structure": "a calculated one from the Alexandria database"}, "ground_state": {"method": "r²SCAN", "program": "dft", "energy_above_hull_meV_per_atom": 0, "magnetic_order": "antiferromagnetic"}, "notes_on_the_results": {"notes": ["Every transition is moved up by 0.87 eV, which makes the least direct gap 1.83 eV, as in HSE06. The band gap in HSE06 is 1.10 eV, and without phonons nothing is absorbed between the two.", "The transition across r²SCAN's least direct gap is weak: its Kane energy 2|p|²/m is 0.20 eV, as a mean over polarisations (0.00 along a, 0.61 along b and 0.00 along c). The first transition at that point whose mean Kane energy is 1 eV or more lies 0.76 eV higher.", "Some polarisation reaches 1 per μm at 1.84 eV, and at 1.95 eV all of them do, a spread of 0.12 eV. By axis, it is first reached at 1.95 eV along a, 1.84 eV along b and 1.92 eV along c.", "Up to 9 eV, the mean ε₂, smoothed by 0.1 eV, has peaks of 11 at 2.9 eV, 13 at 4.3 eV and 11 at 7.2 eV.", "Light of 589 nm lies above the direct gap, so the index there is the real part of a complex one, which we haven't tested and which can change fast with the wavelength. The mean index doesn't rise from 656 nm to 486, where it is 4.22 and 4.21, so it has no Abbe number.", "Sunlight (AM1.5G) offers 44.2 mA/cm² above the band gap of 1.10 eV, of which a film 500 nm thick on a mirror, with no reflection at its front, absorbs 17.6 by direct transitions. With only the radiative loss of a perfect absorber with that gap, a film's efficiency would be 12.7%. With so indirect a gap a real film also absorbs with a phonon's help, as silicon does, and could be far more efficient.", "The remaining notes are on the crystal's structure and ground state.", "The crystal's relaxation began in space group P6_3/mmc with 8 atoms in the primitive cell, and didn't keep that symmetry.", "A non-collinear magnetic order, of which none was calculated, is likely to be lower.", "Without a U, the gap in r²SCAN of a compound with moments on an open d shell can be several times too narrow."]}, "run_times": {"this_property": ["HSE06 single point with band energies (32 atoms, 24 k-points, bands at 7 k-points, spin-polarised): 44 s on 16 vCPUs (AMD EPYC).", "r²SCAN single point with independent-particle optics (32 atoms, 500 k-points, 315 bands, k·p interpolation between the k-points, spin-polarised): 6.6 min on 16 vCPUs (Intel Xeon).", "r²SCAN single point with independent-particle optics (32 atoms, 500 k-points, 1 k-point for the optics, 119 empty bands, spin-polarised): 4.5 min on 16 vCPUs (Intel Xeon).", "Together these used 3.2 vCPU-hours."]}}